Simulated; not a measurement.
{"formula": "Fe3CoNi2", "space_group": "Cmmm", "property": "orbital make-up of the electronic states", "method": {"name": "r²SCAN, with Löwdin's projections of the states", "program": "our DFT code", "known_error": "In our tests on 61 crystals, our DFT code and VASP agreed within 0.05 eV on a centre and 1 point on a share nine times in ten, but another choice of orbitals often changes a share by 10 to 60% of itself, and typically moves a centre by 0.1 eV, or by 0.3 for an early metal's d and 0.7 for a metal's p."}, "notes": ["Our DFT code projects the states on free atoms' orbitals, made orthogonal by Löwdin's method, and our own script averages over energy, so counts and shares are approximate.", "A shell's centre is the mean energy of the middle 80% of its filled states, over all its element's atoms, and its marks are the means around their 10% and 90% points. Its count includes its share of the bonds, so a formally empty shell has one too.", "Energies are from the Fermi level, and states are counted down to −12 eV. A shell may have gaps between its marks, so its centre is a mean and needn't be a level. Weight in a distant band can pull a mark far out, and the centre too.", "Densities of states are of both spins, and are converged to about 5%, except beside narrow peaks and in dips. Those at the Fermi level are averaged over about 0.1 eV, so beside a steep edge they take in its tail.", "The rest of the states lies in shells that aren't named, such as most elements' outer s, or in no orbital, as between the atoms. Most metals' empty p shells aren't projected on, so their neighbours' counts and shares take in part of that weight.", "The remaining notes are on the crystal's structure and ground state.", "r²SCAN puts the magnetic metals Cr, Fe and Co too low in energy beside many of their compounds, so one that has been made can seem unstable, most of all where that element is among its competing phases.", "r²SCAN can give a metal moments that are too large, or that the real one lacks, and can choose the wrong order."], "structure": {"cell": {"a": 3.74, "b": 11.223, "c": 6.499}, "sites": [["Fe", "4k", 0, 0, 0.2483], ["Fe", "8n", 0, 0.3323, 0.2433], ["Co", "4i", 0, 0.1636, 0], ["Ni", "2b", 0.5, 0, 0], ["Ni", "2c", 0.5, 0, 0.5], ["Ni", "4j", 0, 0.1676, 0.5]], "relaxed_in": "r²SCAN", "starting_structure": "a calculated one from the Alexandria database"}, "values": {"filled_shells": {"Fe 3d": {"electrons_per_atom": 6.7, "centre_eV": -3.34, "lower_mark_eV": -5.3, "upper_mark_eV": -1.2}, "Co 3d": {"electrons_per_atom": 7.8, "centre_eV": -2.67, "lower_mark_eV": -4.9, "upper_mark_eV": -1.1}, "Ni 3d": {"electrons_per_atom": 8.8, "centre_eV": -2.57, "lower_mark_eV": -4.4, "upper_mark_eV": -1.2}}, "states_at_the_fermi_level_per_eV_per_atom": 0.7, "mean_states_per_eV_per_atom_in_ranges_from_the_fermi_level": {"−1.5 to 0 eV": 0.74, "−0.3 to 0 eV": 0.72, "0 to 0.3 eV": 0.76, "0 to 1.5 eV": 0.93}, "shares_at_the_fermi_level_percent": {"Fe 3d": 52, "Ni 3d": 25, "Co 3d": 8, "the rest": 15}, "states_at_the_fermi_level_per_eV_per_atom_of_its_element": {"Fe 3d": 0.73, "Co 3d": 0.33, "Ni 3d": 0.53}}, "ground_state": {"method": "r²SCAN", "program": "our DFT code", "energy_above_hull_meV_per_atom": 78, "magnetic_order": "ferromagnetic"}, "notes_on_the_results": {"notes": ["Within 1.5 eV of the Fermi level the density of states, per eV and atom and averaged over about 0.1 eV, is highest (2.06) at the lower end of that range. Within 1.5 eV of the Fermi level it is lowest (0.42) at −0.85 eV."]}, "run_times": {"this_property": ["Our DFT code, r²SCAN single point with density of states (12 atoms, 600 k-points, 3,610-point k-mesh for the density of states, spin-polarised): 3.9 min on 16 vCPUs (Intel Xeon)."]}}